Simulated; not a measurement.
{"formula": "MnNi6As", "space_group": "P4/mmm", "property": "magnetic ground state among collinear orders", "method": {"name": "r²SCAN", "program": "dft", "known_error": "On metals of V to Ni other than oxides and halides in our tests, it told rightly whether a magnet has a net moment or is an antiferromagnet in 82 of 96, made strong magnets' net moments 14% too large on average, and gave moments to 13 of 22 that have no magnetic order. Its competing phases and elements may have used one too. Put on one zero, their energies agreed within 0.13 meV per atom in nine of ten, but about one magnetic run in fifty ended in another state."}, "notes": ["The moments are spins alone, and a site's is that within a sphere whose radius is about 0.4 of its atom's shortest bond.", "A label such as Ni1 counts that element's sites, in the structure's order.", "Moments that are too large can reverse the polarisation's sign, as they do in iron.", "In our tests r²SCAN made most magnetic metals' net moments too large, a few by over half. A weak moment can be several times too large, and even a large one may not be real."], "caution": "Some of these results are doubtful; see the notes after them.", "structure": {"cell": {"a": 5.025, "c": 3.555}, "sites": [["Mn", "1a", 0, 0, 0], ["Ni", "2f", 0, 0.5, 0], ["Ni", "4k", 0.2493, 0.2493, 0.5], ["As", "1c", 0.5, 0.5, 0]], "relaxed_in": "r²SCAN", "starting_structure": "a calculated one from the Alexandria database"}, "values": {"magnetic_order": "ferromagnetic", "kind_of_order_is_decided_in_this_method": true, "net_moment_μB_per_formula_unit": 6.97, "magnetisation_T": 0.91, "site_moments_μB": {"Mn": 3.57, "Ni1": 0.59, "Ni2": 0.62, "As": 0.04}, "spin_polarisation_at_fermi_level_percent": -28, "list_of_orders": [{"order": "parallel spins", "energy_meV_per_magnetic_atom": 0}, {"order": "spins opposed in none of the Mn–Mn pairs at 3.55 Å and 1/4 at 5.03 Å", "energy_meV_per_magnetic_atom": 18.5}, {"order": "spins opposed in none of the Mn–Mn pairs at 3.55 Å and half at 5.03 Å", "energy_meV_per_magnetic_atom": 33}, {"order": "spins opposed in half of the Mn–Mn pairs at 3.55 Å and half at 5.03 Å", "energy_meV_per_magnetic_atom": 43}, {"order": "spins opposed in all of the Mn–Mn pairs at 3.55 Å and none at 5.03 Å", "energy_meV_per_magnetic_atom": 49}]}, "ground_state": {"method": "r²SCAN", "program": "dft", "energy_above_hull_meV_per_atom": 32}, "notes_on_the_results": {"notes": ["By their coarse meshes of k-points, the list's energies can be several meV off.", "The polarisation is averaged over about 0.1 eV, and is negative since it favours the minority spin.", "This is the lowest state found from nine collinear starts. The list's distances and energies, per Mn or Ni atom, are from rougher runs with fewer k-points, on the structure relaxed from parallel spins. With the two compared states relaxed and with the full k-points, the best other state of short period (spins opposed in none of the pairs at 3.55 Å and half at 5.03 Å) lies 33 meV per Mn or Ni atom higher. An order that turns over less often, as with two layers up and two down, or unevenly, as with one spin in four, lies closer to parallel spins, at +18.5 meV per Mn or Ni atom in the rougher runs, but isn't counted as the best other state. The list leaves out further states, from +51 up."]}}